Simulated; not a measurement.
{"formula": "RbAg2MoBr8", "space_group": "P-1", "property": "band gap", "method": {"name": "HSE06, without phonons or spin–orbit coupling", "program": "dft", "known_error": "In our tests HSE06 left no gap in two magnets that are measured to have one of about 1 eV or more."}, "notes": ["The calculation keeps the crystal's symmetry, so it could miss a gap that needs orbitals or charges to order, or atoms to pair.", "Spin–orbit coupling, which is left out, can open a gap in a partly filled 4d or 5d shell.", "An atomic sphere holds only a third to three quarters of a 4d or 5d ion's spin.", "The remaining notes are on the crystal's structure and ground state.", "r²SCAN+U+rVV10 can choose the wrong magnetic order, or give one to a crystal that really has none."], "caution": "Some of these results are doubtful; see the notes after them.", "values": {"band_gap_eV": 0.0, "sizes_of_the_largest_moments_within_atomic_spheres_μB": {"Mo": 1.55}}, "structure": {"cell": {"a": 6.817, "b": 6.326, "c": 8.276, "alpha": 78.01, "beta": 84.77, "gamma": 84.9}, "sites": [["Rb", "1a", 0, 0, 0], ["Ag", "2i", 0.4548, 0.5072, 0.7562], ["Mo", "1g", 0, 0.5, 0.5], ["Br", "2i", 0.0373, 0.567, 0.793], ["Br", "2i", 0.1687, 0.845, 0.3763], ["Br", "2i", 0.3432, 0.2785, 0.5239], ["Br", "2i", 0.4976, 0.2181, 0.047]], "relaxed_in": "r²SCAN+U+rVV10 (U = 2.7 eV on Mo)", "starting_structure": "a calculated one from the Alexandria database"}, "ground_state": {"method": "r²SCAN+U+rVV10", "program": "dft", "energy_above_hull_meV_per_atom": 71, "band_gap_eV": 0.0, "magnetic_order": "ferromagnetic", "kind_of_order_is_decided_in_this_method": false}, "notes_on_the_results": {"notes": ["It isn't counted as a half-metal in HSE06: the minority spin has a gap of 1.36 eV, but the Fermi level lies at or beyond its lower edge.", "HSE06's run for the gap ends with other moments than the ground state's: the net moment per formula unit goes from 2.27 to 1.75 μB.", "The remaining notes are on the crystal's structure and ground state.", "The crystal's relaxation moved far from the starting structure.", "Started from a learned potential's guess instead, DFT relaxes the crystal into another form, with space group P-1 and 30.44 Å³ per atom, which is 13 meV per atom lower, and which the energy above the hull doesn't count.", "The magnetic order is undecided, since the lowest states are too close to rank with confidence.", "The crystal comes out as a metal with its U, which suits insulators: a U favours moments, and an order of charges or orbitals that would open a gap can be missed."]}, "run_times": {"this_property": ["HSE06 single point with band energies, 2 runs (12 atoms, 48 k-points, bands at 10 k-points, spin-polarised): 22 to 24 min each on 32 vCPUs (Intel Xeon).", "PBEsol+U single point, 6 runs (12 atoms, 12 k-points, spin-polarised): 11 to 14 s each on 4 vCPUs (Intel Xeon), summing to 73 s.", "PBEsol+U search for the lowest filling of the orbitals (12 atoms, 12 k-points, spin-polarised, light settings): 47 s on 4 vCPUs (Intel Xeon).", "Together these used 25 vCPU-hours."]}}